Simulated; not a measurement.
{"formula": "La2Pu2O7", "space_group": "Fd-3m", "property": "band gap", "method": {"name": "HSE06, without phonons or spin–orbit coupling", "program": "dft", "known_error": "We have no test on such magnets, and in our tests on four magnetic dioxides of actinides HSE06 missed the measured gap by 0.3 eV on average."}, "notes": ["HSE06 with spin–orbit coupling isn't set up here for magnets.", "Spin–orbit coupling, which is left out, splits a partly filled f shell, and may change this gap markedly.", "The remaining notes are on the crystal's structure and ground state.", "A partly filled 5f shell has several states in r²SCAN, and a calculation can end in one that is up to 0.1 eV per atom above the lowest, with another gap and another ranking of the magnetic orders.", "r²SCAN puts the filled 5f levels of plutonium too high and the empty ones too low, so the real gap may be much wider than r²SCAN's, as it was by 1.5 to 2 eV in our tests of three dioxides.", "r²SCAN can choose the wrong magnetic order, or give one to a crystal that really has none."], "caution": "The crystal's structure or ground state is in some doubt; see the notes after the results.", "values": {"band_gap_eV": 2.96, "gap_type": "direct", "valence_top_at": "Γ", "conduction_bottom_at": "Γ", "least_direct_gap_eV": 2.96, "band_gap_with_spin_orbit_eV": null}, "structure": {"origin_choice": 2, "cell": {"a": 11.136}, "sites": [["La", "16c", 0, 0, 0], ["Pu", "16d", 0.5, 0.5, 0.5], ["O", "8a", 0.125, 0.125, 0.125], ["O", "48f", 0.407, 0.125, 0.125]], "relaxed_in": "r²SCAN", "starting_structure": "a calculated one from the Alexandria database"}, "ground_state": {"method": "r²SCAN", "program": "dft", "energy_above_hull_meV_per_atom": 19, "band_gap_eV": 0.76, "band_gap_with_spin_orbit_eV": 0.58, "magnetic_order": "ferromagnetic", "kind_of_order_is_decided_in_this_method": false}, "notes_on_the_results": {"notes": ["Both edges belong to the majority spin.", "The remaining notes are on the crystal's structure and ground state.", "The ground state's moments on plutonium are the spins alone, without the orbital moments that spin–orbit coupling brings. The real moments on plutonium, and their order, may be quite different, or they may vanish.", "The magnetic order is undecided, since the lowest states are too close to rank with confidence.", "The gap depends on the order: in r²SCAN and on the same k-points, another state, with a net moment of 4.0 μB per formula unit, has a gap that is 0.21 eV wider.", "A distortion to a lower symmetry shifts atoms by up to 0.02 Å, which is averaged out in the structure that is given.", "A run with spin–orbit coupling can settle in several states, so it was started both afresh and from the saved density of a run without the coupling. The two ended 1 meV per Pu atom apart, which is too close to rank. The values with the coupling are those of the start from the density, and the fresh start had a gap of 0.49 eV. These starts can't rule out a still lower state. Each run that read the density was on the DFT code, and its time includes a repeat of the run that saved it."]}, "run_times": {"this_property": ["HSE06 single point with band energies, 2 runs (22 atoms, 3×3×3 k-mesh, bands at 3 k-points, spin-polarised): 6.1 to 6.8 min each on 16 vCPUs (Intel Xeon).", "PBEsol+U single point, 2 runs (22 atoms, 2×2×2 k-mesh, spin-polarised): 18 to 39 s each on 4 vCPUs (Intel Xeon).", "PBEsol+U search for the lowest filling of the orbitals (22 atoms, 2×2×2 k-mesh, spin-polarised, light settings): 3.0 min on 4 vCPUs (Intel Xeon).", "Together these used 3.7 vCPU-hours."]}}